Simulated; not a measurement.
{"material": "amorphous GeO₂", "defect": "electrons trapped by the film itself, singly and as a closed-shell pair", "method": "These results are calculated by density functional theory, in the hybrid HSE06 unless a key names another functional. The film is modelled by 6 periodic cells, with no surface, which were chosen from 11 for a low energy and a wide gap. First the learned potential PET-MAD-S 1.6 quenched them from the melt at about 60 K/ps, with springs to keep hot anions from pairing. r²SCAN then aged each by keeping whichever of over 100 local disturbances lowered it, and r²SCAN+rVV10 relaxed it to zero stress. Plain r²SCAN then relaxed its atoms once more. Each site is one cell, with the deepest trap that was found in it at each charge. A pair can lie elsewhere than a single carrier, or switch several bonds, so U needn't be one trap's. Our plane-wave PAW DFT code relaxed each charge at fixed volume and spin, first in r²SCAN (500 eV) from distorted starts and from the neighbouring charges' structures, and then in HSE06 (450 eV) from the best of those, at the k-point (¼, ¼, ¼), with Γ too for the band edges. Spin–orbit coupling and zero-point motion are left out. Charged cells have Kumagai and Oba's correction, and vertical levels that of Gake et al., both in our own code, with the film's dielectric constants from perturbation theory in r²SCAN, at Γ in one to three of its cells.", "known_error": "In our tests, mostly on vacancies, H and main-group guests in oxides and nitrides, a site's thermodynamic level in HSE06 moved by 0.05 eV in VASP at the same structures (root mean square), by 0.2 in a cell four times as large, and by 0.2 with 60% more starts, which moved a mean of six sites by 0.1. Most hardly moved, and a few by 1 eV or more. Those starts moved HSE06's vertical levels by 0.4 eV, and formation energies in both HSE06 and r²SCAN by 0.2, apart from two sites in Si₃N₄. Where we compared them, HSE06's gaps of such cells lay from about 1.5 eV under measured ones (SiO₂ and AlN) to about 1 over (Nb₂O₅), so whether a level near an edge is in a real film's gap isn't settled.", "check_against_measurements": "In HSE06, eleven vertical levels in amorphous oxides were 0.9 eV from measured absorption, photoemission and detrapping energies (root mean square), which misses our bar of 0.6, though an absorption also has the attraction that these leave out. The error in a change was 1.2 eV, against 2.1 for predicting none. HSE06's thermodynamic levels in two silicate glasses failed against redox potentials in melts: under 80% of pairs were in order, and changes were worse than predicting none. A melt compensates each charge and these cells don't, and the errors follow the defect's charge, by about 1 eV for each unit.", "definitions": "A level is the Fermi level at which two relaxed charges are equal in energy, whatever barrier lies between them. A vertical level keeps the atoms of its first charge, and has no attraction between electron and hole. Each method's edges are its own highest filled and lowest empty levels of the same cell with nothing added. They can be tail states, and they and the film's own traps can lie on the miscoordinated atoms that a fast quench leaves. U is the level at which a charge gains an electron less that at which it loses one. A carrier counts as spread if under about half of it lies in a sphere of 15 atoms' volume. So small a cell can't hold a shallow, hydrogen-like state. A state with no unpaired electron is spin-restricted. Each method has its own state of each charge, which is the lowest that it found, except that one with a spread carrier has to be 0.7 eV lower to count. Charges that weren't tried can be lower, as the film itself can trap further carriers. A bond is any contact within 0.45 Å of the covalent radii's sum that no third atom bridges at over 80°. An atom's spin or share is that in its Voronoi cell.", "charges_tried": ["0", "−1", "−2"], "site": "1 of 6", "the_host_cells_atoms_by_number_of_bonds_in_r2scan": {"Ge": {"4": 36}, "O": {"2": 72}}, "structure_before_relaxing_made_from_the_r2scan_host": {"lattice_angstrom": [[11.444, -0.068, -0.373], [-0.068, 12.42, 0.459], [-0.373, 0.459, 12.699]], "positions_angstrom": {"Ge1": [3.76, 1.46, 8.54], "Ge2": [0.64, 10.19, 10.14], "Ge3": [9.76, 11.11, 5.65], "Ge4": [7.08, 12.01, 9.67], "Ge5": [5.91, 4.74, 8.58], "Ge6": [6.96, 0.12, 1.42], "Ge7": [3.32, 8.8, 7.38], "Ge8": [0.88, 7.41, 3.14], "Ge9": [10.49, 8.45, 7.55], "Ge10": [5.76, 1.45, 11.22], "Ge11": [6.03, 5.96, 5.7], "Ge12": [4.54, 4.21, 11.34], "Ge13": [0.27, 11.69, 3.42], "Ge14": [8.16, 3.76, 5.12], "Ge15": [1.44, 3.83, 12.11], "Ge16": [4.86, 7.42, 12.42], "Ge17": [2.68, 9.98, 2.54], "Ge18": [5.54, 9.24, 9.69], "Ge19": [11.09, 4.19, 6.23], "Ge20": [-0.17, 1.21, 6.78], "Ge21": [9.24, 10.26, 10.93], "Ge22": [9.39, 7.96, 2.38], "Ge23": [6.57, 2.08, 7.36], "Ge24": [7.41, 10.18, 3.67], "Ge25": [11.04, 1.77, 0.88], "Ge26": [1.26, 6.89, 6.11], "Ge27": [7.54, 7.35, 8.1], "Ge28": [8.21, 2.91, 2.11], "Ge29": [0.89, 6.27, 0.23], "Ge30": [9.81, 11.58, 0.73], "Ge31": [2.2, 9.34, 12.5], "Ge32": [4.9, 8.51, 4.62], "Ge33": [7.41, 5.89, 1.35], "Ge34": [0.74, 2.91, 9.08], "Ge35": [9.13, 7.42, 12.09], "Ge36": [1.94, 11.64, 7.79], "O37": [2.0, 11.35, 3.38], "O38": [0.73, 11.54, 9.04], "O39": [10.75, 7.72, 3.42], "O40": [8.85, 8.56, 10.79], "O41": [8.56, 11.0, 12.35], "O42": [9.99, 7.98, 0.74], "O43": [-0.13, 2.69, 5.87], "O44": [2.2, 10.05, 10.9], "O45": [10.34, 1.03, 12.32], "O46": [4.0, 8.82, 8.98], "O47": [7.2, 0.84, 10.44], "O48": [-0.19, 7.68, 6.62], "O49": [9.27, 7.39, 8.2], "O50": [3.12, 3.36, 11.92], "O51": [4.82, 2.18, 7.36], "O52": [8.93, 3.19, 3.67], "O53": [0.53, 3.16, 10.78], "O54": [8.59, 9.48, 2.59], "O55": [8.43, 6.52, 2.62], "O56": [9.79, 12.65, 6.44], "O57": [5.65, 8.4, 11.22], "O58": [6.99, 0.42, 7.7], "O59": [0.75, 5.27, 5.72], "O60": [0.22, 4.37, 8.26], "O61": [11.0, 10.74, 1.7], "O62": [6.97, 1.68, 2.2], "O63": [11.59, 8.7, 8.89], "O64": [5.23, 5.09, 7.0], "O65": [6.9, 4.88, 4.66], "O66": [10.4, 6.26, 11.86], "O67": [4.81, 5.71, 12.12], "O68": [1.22, 12.79, 6.71], "O69": [9.61, 2.77, 1.06], "O70": [6.83, 8.86, 8.59], "O71": [6.88, 6.09, 9.13], "O72": [2.57, 7.23, 7.22], "O73": [4.83, 6.77, 4.71], "O74": [4.55, 9.16, 6.2], "O75": [8.69, -0.15, 1.33], "O76": [0.0, 0.98, 2.76], "O77": [1.9, 7.39, 4.55], "O78": [6.58, 8.83, 4.34], "O79": [4.05, 9.3, 3.34], "O80": [2.1, 10.03, 7.13], "O81": [0.99, 2.8, 0.84], "O82": [7.37, 2.39, 5.86], "O83": [7.71, 6.5, 12.42], "O84": [2.35, 2.47, 8.58], "O85": [0.73, 8.37, 12.38], "O86": [6.99, 3.35, 8.51], "O87": [9.37, 4.56, 6.12], "O88": [4.39, 1.25, 10.16], "O89": [9.79, 9.9, 6.9], "O90": [6.29, 11.24, 2.87], "O91": [8.56, 11.1, 9.56], "O92": [7.15, 7.08, 6.42], "O93": [11.1, 10.93, 4.53], "O94": [5.89, 3.14, 11.66], "O95": [1.48, 8.75, 2.23], "O96": [4.52, 4.48, 9.6], "O97": [3.01, 10.24, 0.84], "O98": [10.94, 10.61, 10.99], "O99": [3.29, 8.02, 12.79], "O100": [8.21, 11.12, 4.89], "O101": [0.92, 6.08, 1.99], "O102": [5.96, 0.07, 0.0], "O103": [3.44, 12.25, 8.41], "O104": [5.73, 10.94, 10.03], "O105": [7.15, 4.21, 1.62], "O106": [1.58, 5.57, 12.19], "O107": [-0.32, 1.65, 8.48], "O108": [6.05, 6.98, 1.27]}}, "gap_in_hse06_ev": 5.41, "gap_in_r2scan_ev": 4.13, "levels": [{"charges": "0/−1", "above_valence_edge_in_hse06_ev": 6.3, "below_conduction_edge_in_hse06_ev": -0.89, "above_valence_edge_in_r2scan_ev": 5.21, "notes_on_hse06": ["Here it lies above the conduction edge, so charge −1 is at best metastable."]}, {"charges": "−1/−2", "above_valence_edge_in_hse06_ev": 5.08, "below_conduction_edge_in_hse06_ev": 0.33, "above_valence_edge_in_r2scan_ev": 4.11, "notes_on_hse06": ["Here neither charge is the lowest anywhere in the gap."]}, {"charges": "0/−2", "above_valence_edge_in_hse06_ev": 5.69, "below_conduction_edge_in_hse06_ev": -0.28, "above_valence_edge_in_r2scan_ev": 4.66, "notes_on_hse06": ["Here it lies above the conduction edge, so charge −2 is at best metastable."]}], "vertical_levels": [{"from_charge": "−1", "to_charge": "0", "above_valence_edge_in_hse06_ev": 3.82, "below_conduction_edge_in_hse06_ev": 1.59}, {"from_charge": "−2", "to_charge": "−1", "above_valence_edge_in_hse06_ev": 2.03, "below_conduction_edge_in_hse06_ev": 3.38}], "u_by_charge_in_hse06_ev": {"−1": -1.22}, "states_in_hse06": [{"charge": "0", "unpaired_electrons": 0, "lowest_of_the_charges_tried_at_fermi_levels": "throughout the gap", "unpaired_electrons_tried_in_either_method": [0], "starts": {"HSE06": 2, "r²SCAN": 2}, "largest_force_ev_per_angstrom": 0.009}, {"charge": "−1", "unpaired_electrons": 1, "carriers": "bound", "correction_included_in_hse06_ev": 0.3, "atoms_with_most_spin": [{"atom": "Ge15", "spin": 0.46, "bonds": "O at 1.83, O at 1.83, O at 1.90, O at 1.91 Å"}, {"atom": "O53", "spin": 0.18, "bonds": "Ge at 1.70, Ge at 1.91 Å"}, {"atom": "O106", "spin": 0.16, "bonds": "Ge at 1.70, Ge at 1.90 Å"}], "other_minima": [{"uncorrected_energy_over_this_in_hse06_ev": -0.33, "unpaired_electrons": 1, "carriers": "some spread over the cell"}, {"uncorrected_energy_over_this_in_hse06_ev": 0.32, "unpaired_electrons": 1}], "unpaired_electrons_tried_in_either_method": [1], "starts": {"HSE06": 7, "r²SCAN": 15}, "largest_force_ev_per_angstrom": 0.037, "relaxed_positions_of_atoms_that_moved_over_0.15_angstrom": {"Ge8": [0.81, 7.53, 3.36], "Ge15": [1.29, 4.01, 11.89], "Ge17": [2.63, 10.07, 2.66], "Ge19": [11.15, 4.07, 6.31], "Ge25": [10.99, 1.87, 0.77], "Ge26": [1.3, 6.8, 6.28], "Ge29": [1.03, 6.3, 0.48], "Ge34": [0.7, 2.62, 9.11], "Ge35": [9.27, 7.41, 12.19], "O37": [1.98, 11.54, 3.33], "O38": [0.88, 11.55, 9.1], "O39": [10.64, 7.78, 3.59], "O45": [10.17, 1.12, 12.25], "O48": [-0.19, 7.5, 6.81], "O53": [0.66, 2.56, 10.81], "O56": [9.78, 12.66, 6.24], "O59": [0.87, 5.17, 5.9], "O60": [0.17, 4.14, 8.37], "O61": [10.99, 10.86, 1.59], "O66": [10.58, 6.3, 12.0], "O67": [4.94, 5.77, 11.93], "O68": [1.17, 12.62, 6.62], "O72": [2.61, 7.16, 7.37], "O74": [4.59, 9.04, 6.31], "O76": [-0.08, 1.06, 2.66], "O77": [1.85, 7.43, 4.75], "O79": [3.94, 9.38, 3.54], "O81": [0.88, 2.92, 0.71], "O83": [7.86, 6.45, 12.48], "O84": [2.27, 2.25, 8.37], "O85": [0.79, 8.45, 12.67], "O89": [10.02, 9.94, 6.86], "O93": [11.04, 10.93, 4.36], "O95": [1.33, 8.95, 2.54], "O99": [3.41, 8.1, 12.79], "O100": [8.16, 10.95, 4.97], "O101": [0.86, 6.21, 2.24], "O103": [3.52, 12.19, 8.24], "O106": [1.85, 5.66, 12.64], "O107": [-0.4, 1.47, 8.36]}}, {"charge": "−2", "unpaired_electrons": 0, "carriers": "bound", "correction_included_in_hse06_ev": 1.05, "shortest_new_or_shortened_unbridged_contacts_between_the_films_cations": ["Ge7–Ge36 at 2.53 Å"], "trapped_pairs": [{"what": "a pair of electrons", "mainly_on": [{"atom": "O80", "share": 0.23, "bonds": "Ge at 1.92, Ge at 1.97, Ge at 1.97 Å"}, {"atom": "Ge7", "share": 0.18, "bonds": "O at 1.77, O at 1.77, O at 1.79, Ge at 2.53 Å"}, {"atom": "O89", "share": 0.12, "bonds": "Ge at 1.78, Ge at 1.78 Å"}]}], "other_minima": [{"uncorrected_energy_over_this_in_hse06_ev": 0.85, "unpaired_electrons": 0}], "unpaired_electrons_tried_in_either_method": [0], "starts": {"HSE06": 2, "r²SCAN": 27}, "largest_force_ev_per_angstrom": 0.028, "relaxed_positions_of_atoms_that_moved_over_0.15_angstrom": {"Ge1": [3.65, 1.2, 8.44], "Ge3": [10.07, 10.96, 5.69], "Ge7": [3.03, 9.15, 7.57], "Ge9": [10.53, 8.75, 7.44], "Ge10": [5.67, 1.34, 11.16], "Ge13": [0.32, 11.73, 3.28], "Ge24": [7.5, 10.3, 3.84], "Ge27": [7.72, 7.41, 8.1], "Ge32": [4.87, 8.78, 4.84], "Ge36": [1.69, 11.29, 7.74], "O37": [2.07, 11.5, 3.13], "O38": [0.93, 11.67, 9.31], "O48": [-0.3, 7.59, 6.72], "O49": [9.39, 7.61, 8.31], "O51": [4.75, 2.04, 7.34], "O54": [8.29, 9.27, 2.65], "O63": [11.48, 8.85, 8.98], "O71": [7.06, 6.07, 9.07], "O72": [2.44, 7.48, 7.31], "O73": [4.96, 7.02, 4.84], "O74": [4.11, 9.48, 6.21], "O75": [8.65, -0.05, 1.17], "O78": [6.52, 9.33, 4.87], "O80": [0.12, 10.35, 7.14], "O85": [0.75, 8.38, 12.55], "O88": [4.34, 1.09, 10.07], "O89": [9.27, 9.61, 6.52], "O92": [7.35, 7.05, 6.43], "O93": [11.29, 10.93, 4.37], "O94": [5.82, 3.04, 11.56], "O95": [1.46, 8.87, 2.38], "O96": [4.58, 4.63, 9.6], "O97": [3.15, 10.11, 0.86], "O100": [8.65, 11.31, 4.58], "O103": [3.33, 12.04, 8.27]}}]}